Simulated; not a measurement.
{"formula": "LaFe4Sb12", "space_group": "Im-3", "property": "relaxed structure and ground state", "method": {"name": "MS2", "program": "VASP 6.6.1", "in_general": "The crystal is relaxed with density functional theory in VASP, a plane-wave PAW code, using MS2, a meta-GGA functional, with spin. DFT starts from a learned potential's guess (PET-MAD or PET-OMat) where that lies near the starting structure, and from the starting structure too where the guess goes far. A few collinear magnetic orders are tried wherever a moment survives, and the relaxation keeps the starting symmetry unless such an order lowers it. All this is at 0 K, for perfectly ordered crystals, without zero-point energy, spin–orbit coupling, a Hubbard U or long-range dispersion forces. VASP gives the energies, forces and stresses, and our own optimiser moves the atoms and the cell, with the stress corrected for the finite cutoff. In our tests, runs on one structure settled in states up to 0.17 eV per atom apart, and volumes were up to 8% too small.", "caveats": ["In our tests on magnetic metals, MS2's runs in VASP on one structure settled in states up to 0.17 eV per atom apart."]}, "values": {"volume_Å3_per_atom": 22.17, "density_g_per_cm3": 8.03, "formation_energy_eV_per_atom": -0.25, "band_gap_eV": 0.0, "magnetic_order": "ferromagnetic", "net_spin_moment_μB_per_formula_unit": 1.0, "largest_atomic_spin_moment_μB": 0.55}, "structure": {"cell": {"a": 9.1}, "sites": [["La", "2a", 0, 0, 0], ["Fe", "8c", 0.25, 0.25, 0.25], ["Sb", "24g", 0, 0.1623, 0.336]], "relaxed_in": "MS2", "starting_structure": "a calculated one from the Materials Project", "before_relaxation": {"space_group": "Im-3", "cell": {"a": 9.139}, "sites": [["La", "2a", 0, 0, 0], ["Fe", "8c", 0.25, 0.25, 0.25], ["Sb", "24g", 0, 0.1626, 0.3357]]}}, "notes_on_the_results": {"notes": ["Relaxed LaFe₄Sb₁₂: space group Im-3, 17 atoms in the primitive cell, 22.17 Å³ per atom, 8.03 g/cm³", "Neighbours: La has 12 Sb at 3.40 Å [distorted icosahedron]. Fe has 6 Sb at 2.53 Å [octahedron, angles 85 to 95°]. Sb has 2 Fe at 2.53 Å (128° apart), 2 Sb at 2.95 and 2.98 Å and 1 La at 3.40 Å. The shortest La–Fe distance is 3.94 Å.", "Formation energy: −0.250 eV per atom, from double hcp La (space group P6_3/mmc), ferromagnetic bcc Fe (space group Im-3m) and rhombohedral Sb (space group R-3m).", "Magnetism: ferromagnetic, with a net moment of 1.00 μB per formula unit (μ₀M = 0.031 T). The moments within atomic spheres, whose radii are about 0.4 of each atom's shortest bond and so grow with it, are La −0.15; Fe 0.55 and −0.04 μB.", "This is the lowest state found from 12 collinear starts (two more did not converge). On the structure relaxed from parallel spins, rougher runs with fewer k-points give the states these energies in meV per magnetic atom, by the share of pairs that are opposed: parallel, 0; parallel with other moments on Fe, +0.2; 1/3 of Fe–Fe at 4.55 Å (no moment on La and 0.6 μB on Fe), +6.5. With each relaxed and with the full k-points, the best other state (2/3 of Fe–Fe at 4.55 Å) lies 29 meV per magnetic atom higher. The list leaves out further states, from +15.5 up. The atoms that count as magnetic here are 3/4 of the Fe.", "Band gap (MS2): none, so it is a metal. The density of states at the Fermi level, averaged over about 0.1 eV, is 0.18 per eV per atom. Its spin polarisation is 100%, in favour of the minority spin. It is a half-metal: the majority spin has a gap of 0.49 eV, with the Fermi level 0.16 eV above the gap's lower edge."]}, "run_times": {"this_calculation": ["VASP, MS2 single point, 2 runs (17 atoms, light settings): 17 min (3×3×3 k-mesh, spin-polarised) and 28 min (4×4×4 k-mesh) on 4 vCPUs (AMD EPYC).", "VASP, MS2 single point, 15 runs (spin-polarised): from 18 min (17 atoms, 4×4×4 k-mesh, light settings) to 3.7 h (34 atoms, 32 k-points, light settings) on 16 vCPUs, summing to 18 h.", "The learned potential PET-OMat, finite-difference Hessian to precondition DFT's relaxation, 6 runs: from 10 s to 13 s (both of those: 17 atoms) on 4 vCPUs, summing to 67 s.", "VASP, MS2 relaxation (17 atoms, 4×4×4 k-mesh, spin-polarised, 3 steps): 47 min on 16 vCPUs (AMD EPYC).", "VASP, MS2 relaxation, 3 runs (17 atoms, 4×4×4 k-mesh, spin-polarised): from 45 min (3 steps) to 1.8 h (6 steps) on 32 vCPUs (Intel Xeon), summing to 4.2 h.", "VASP, MS2 single point, unfinished, 4 runs (34 atoms, spin-polarised): from 6.0 h (32 k-points, light settings) to 6.0 h (54 k-points) on 16 vCPUs, summing to 24 h.", "VASP, MS2 relaxation, unfinished, 2 runs (34 atoms, 32 k-points, spin-polarised): 5.0 h each on 32 vCPUs (AMD EPYC).", "VASP, MS2 single point with band energies (17 atoms, 108 k-points, bands at 160 k-points, spin-polarised): 2.0 h on 32 vCPUs (AMD EPYC).", "Together these used 1211 vCPU-hours."]}}